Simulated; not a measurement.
{"formula": "TlCrAsO6", "space_group": "C2", "property": "Bader charges", "method": {"name": "r²SCAN, with Bader's analysis of the density", "program": "our DFT code", "known_error": "In our tests on over 100 crystals, our DFT code's and VASP's mean charges of an element differed by 0.01 e in the median, and by about 0.3 e at most, in perchlorates, where our DFT code's match a calculation with all the electrons."}, "notes": ["Sites are numbered by element in the order of the structure's list, and are given only where an element's atoms differ by 0.05 e or more.", "A Bader charge is not an oxidation state: in a salt it's usually smaller, and in an alloy it also counts how the atoms share the space.", "Our own script averages the atoms' charges, and gives any maximum of the density on a bond between two like atoms of a non-metal or metalloid to those atoms.", "The values leave out spin–orbit coupling.", "The remaining notes are on the crystal's structure and ground state.", "r²SCAN can choose the wrong magnetic order, or give one to a crystal that really has none."], "caution": "The crystal's structure or ground state is in some doubt; see the notes after the results.", "structure": {"cell": {"a": 4.994, "b": 8.506, "c": 4.719, "beta": 91.5}, "sites": [["Tl", "2a", 0, 0, 0], ["Cr", "2b", 0, 0.6708, 0.5], ["As", "2b", 0, 0.3283, 0.5], ["O", "4c", 0.1309, 0.4904, 0.713], ["O", "4c", 0.1794, 0.1857, 0.7188], ["O", "4c", 0.1943, 0.8094, 0.7169]], "relaxed_in": "r²SCAN", "starting_structure": "a calculated one from the Alexandria database"}, "values": {"mean_charges_e": {"Tl": 1.77, "Cr": 2.07, "As": 2.88, "O": -1.12}, "charges_of_unlike_sites_e": {"O1": -1.14, "O2": -1.14, "O3": -1.08}, "mean_basin_volumes_Å3": {"Tl": 15.5, "Cr": 6.7, "As": 5.8, "O": 12.0}}, "ground_state": {"method": "r²SCAN", "program": "our DFT code", "energy_above_hull_meV_per_atom": 35, "magnetic_order": "ferromagnetic", "kind_of_order_is_decided_in_this_method": false}, "notes_on_the_results": {"notes": ["The remaining notes are on the crystal's structure and ground state.", "The magnetic order is undecided, since the lowest states are too close to rank with confidence.", "The gap depends on the order: in r²SCAN and on the same k-points, another state, with opposed spins and no net moment, has a gap that is 0.24 eV wider.", "Without a U, the gap in r²SCAN of a compound with moments on an open d shell can be several times too narrow."]}, "run_times": {"this_property": ["Our DFT code, r²SCAN single point with Bader charges (9 atoms, 384 k-points, spin-polarised): 18 s on 16 vCPUs (AMD EPYC)."]}}